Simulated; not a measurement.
{"formula": "Na3PaPu3Se8", "space_group": "R-3m", "property": "effective masses", "method": {"name": "r²SCAN+rVV10 without spin–orbit coupling or phonons, as the bare bands' conductivity masses, averaged over each edge's carriers at 300 K", "program": "The DFT code and BoltzTraP2 26.3.1"}, "notes": ["A carrier's mass is the harmonic mean over directions.", "The distance to the next band is the least at one k-point, among the states within 0.1 eV of the edge.", "A density-of-states mass is that of one band with both spins which would hold as many carriers.", "The moments are held in their order, which a real crystal may have lost at 300 K. Another order, even of nearly the same energy, can halve or double a heavy mass.", "Values are capped at 50 mₑ. A heavier mass is only rough, and the interpolation's noise can make it far too light.", "In reality an actinide's 5f bands are much changed by spin–orbit coupling and by correlation, which are left out, so the figures for any edge that is made of them are only a rough guide.", "Coordinates of k are in the reciprocal axes of the conventional cell.", "The remaining notes are on the crystal's structure and ground state.", "Few compounds of Pa have been made, so a missing competing phase is likelier than usual.", "A partly filled 5f shell has several states in r²SCAN, and a calculation can end in one that is up to 0.1 eV per atom above the lowest, with another gap and another ranking of the magnetic orders.", "The ground state's moments on protactinium and plutonium are the spins alone, without the orbital moments that spin–orbit coupling brings. The real moments on protactinium and plutonium, and their order, may be quite different, or they may vanish.", "r²SCAN puts the filled 5f levels of protactinium and plutonium too high and the empty ones too low, so the real gap may be much wider than r²SCAN's.", "r²SCAN+rVV10 can choose the wrong magnetic order, or give one to a crystal that really has none."], "caution": "Some of these results are doubtful; see the notes after them.", "structure": {"cell": {"a": 8.452, "c": 20.395}, "sites": [["Na", "9d", 0.5, 0, 0.5], ["Pa", "3a", 0, 0, 0], ["Pu", "9e", 0.5, 0, 0], ["Se", "6c", 0, 0, 0.2548], ["Se", "18h", 0.1626, 0.8374, 0.0775]], "relaxed_in": "r²SCAN+rVV10", "starting_structure": "a calculated one from the Alexandria database"}, "values": {"electron_mass_mₑ": 30, "electron_masses_by_direction_mₑ": {"in the ab plane": 23, "along c": "over 50"}, "electron_density_of_states_mass_mₑ": 17, "effective_density_of_conduction_states_at_300_K_per_cm3": 1.8e+21, "conduction_bottom_at": "zone-boundary point k = (0, 0.5, 1)", "distance_to_the_next_conduction_band_of_its_spin_eV": 0.0, "distance_to_the_conduction_bottom_of_the_other_spin_eV": 1.01, "hole_mass_mₑ": 40, "hole_masses_by_direction_mₑ": {"in the ab plane": 30, "along c": "over 50"}, "hole_density_of_states_mass_mₑ": 7.3, "effective_density_of_valence_states_at_300_K_per_cm3": 5e+20, "valence_top_at": "Γ", "distance_to_the_next_valence_band_of_its_spin_eV": 0.6, "distance_to_the_valence_top_of_the_other_spin_eV": 1.86}, "ground_state": {"method": "r²SCAN+rVV10", "program": "dft", "energy_above_hull_meV_per_atom": 18, "magnetic_order": "ferromagnetic", "kind_of_order_is_decided_in_this_method": false}, "notes_on_the_results": {"notes": ["Electrons, whose edge lies at the zone-boundary point k = (0, 0.5, 1): 22.6 mₑ in the ab plane and 99 along c, with a harmonic mean of 30.4. Their density-of-states mass, that of one band with both spins which would hold as many carriers as all their valleys do, is 17.1 mₑ. At the edge's own wavevector, the next band of its spin lies 0.04 eV higher. Among the states within 0.1 eV of the edge, that vertical distance falls to zero. The other spin's edge lies about 1.01 eV higher.", "Holes, whose edge lies at Γ: 30.2 mₑ in the ab plane and 110 along c, with a harmonic mean of 39.8. Their density-of-states mass, that of one band with both spins which would hold as many carriers as all their valleys do, is 7.31 mₑ. At the edge's own wavevector, the next band of its spin lies 0.64 eV lower. Among the states within 0.1 eV of the edge, that vertical distance falls to about 0.60 eV. The other spin's edge lies about 1.86 eV lower.", "HSE06 puts the conduction bottom at Γ, so the electrons' masses may differ from these.", "The gap of these bands, 0.19 eV, is well under HSE06's, 1.73, so their edges may be other states than the real ones, or have other shapes.", "The remaining notes are on the crystal's structure and ground state.", "The magnetic order is undecided, since the lowest states are too close to rank with confidence."], "on_the_method": {"known_error": "We have no test on magnets or on bands as narrow as its electrons' and holes', whose masses depend strongly on the functional, and whose real carriers often hop as small polarons."}}, "run_times": {"this_property": ["r²SCAN+rVV10 single point with band energies, 5 runs (15 atoms, 98 k-points, spin-polarised): from 68 s (bands at 19 k-points) to 5.3 min (bands at 320 k-points) on 16 vCPUs (Intel Xeon), summing to 15 min.", "BoltzTraP2, band interpolation and Boltzmann transport (15 atoms, 8 bands, 355 irreducible k-points): 4 s on 4 vCPUs (AMD EPYC).", "Together these used 4.1 vCPU-hours."]}}